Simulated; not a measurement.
{"fragment": "Rh(PF3)4", "formula": "RhP4F12", "face": "RhAl(110)", "about": "Part of a network of reactions for the thermal atomic layer deposition of RhAl on itself. The slab was cut from the crystal at rev-vdW-DF2's lattice (a = 2.990 Å), and is 6.4 Å thick, with its lowest 50% of atoms held and Al and Rh outermost. In rev-vdW-DF2 it had the lowest surface energy of 8 endings of 5 low-index faces that aren't polar, each in its smallest cell, at chemical potentials midway between those of the film's equilibria with its two neighbouring solids. In rev-vdW-DF2's tests of this slab with Cl, CO and an adatom, a finer k-mesh than the energies' moved an energy of adsorption by up to 0.04 eV (2.3%), a wider cell (where the site was the same) by 0.009 eV (0.5%), and more held layers by 0.06 eV (3.7%), where the percentages are of those energies' mean size.", "method": "Plane-wave PAW DFT. rev-vdW-DF2 made the structures and vibrations, from starts that learned potentials proposed, and r²SCAN+rVV10, optB88-vdW and RPBE are single points on those structures. optB88-vdW is close kin to rev-vdW-DF2, so their agreement shows little, and RPBE has no dispersion, so it binds large fragments too weakly. A star marks what is adsorbed. Each fragment is alone in its cell on a clean face, where a film that grows is crowded and rough. Energies are electronic, with no zero-point energy unless they say so. The slab is Al56Rh56, with its lowest 56 atoms held, in a cell of 1.77 nm² by 25 Å, with a dipole correction. Its k-mesh is 2×2 shifted for structures and 2×2 shifted for energies, which are extrapolated from a Gaussian smearing of 0.2 eV. Each energy had a search for lower electronic states. rev-vdW-DF2's also tested for a magnet, and the other methods have spin only where it found one. Free molecules and solids were relaxed in rev-vdW-DF2 too, in cells and meshes of their own, and each method has one cutoff for them and the slab. Atoms count as bonded within 1.22 times the sum of their covalent radii plus 0.1 Å, and hollows of different stacking aren't told apart. Wavenumbers are with the slab held still, so by the reduced mass the stretch of a bond to one of its atoms is too low, by up to about half where that atom is much the lighter.", "search": "The learned potential PET-MAD relaxed 112 starts, which were made by docking it at random sites. It then tried 96 changes to the lowest. Another learned potential relaxed 144 more starts. DFT relaxed 2 of the proposed structures.", "known_errors": ["Against 9 binding energies of H, O and small molecules on Ru, Rh and Ir, derived from measurements, the mean absolute error was 0.33 eV (29% of the mean size) in rev-vdW-DF2, 0.49 (43%) in r²SCAN+rVV10, 0.33 (29%) in optB88-vdW and 0.29 (25%) in RPBE. In rev-vdW-DF2, all of them were too strong. RPBE's error is mostly that of NH₃ and two alkanes, which it binds too weakly or not at all. In rev-vdW-DF2, 7 differences between them of over 0.2 eV (0.61 on average) were 25% off, and 100% had the right sign. So rev-vdW-DF2 missed our pass mark (0.2 eV and 25%, with differences under 50% off and 85% right in sign). Trends between faces are barely tested. No measured case had a halogen, a precursor or a large ligand, or was on Mo or a compound.", "In all 26 whole reactions that were checked against tabulated enthalpies (of metal halides, carbonyls and RuO₄), all four methods put the way from the gaseous precursor to the film too far uphill, by a mean 1.6 to 1.9 eV a molecule (47% to 57% of the mean size). Their spread doesn't show this error, and how it's shared among the steps is unknown.", "A random 75 early fragments were searched again, about three times as hard and from another seed. In rev-vdW-DF2 that found a state over 0.1 eV lower (3% of a mean formation energy) in 6 of them, by at most 0.8 eV. The larger ones among them had had about 50 to 65 starts on PET-MAD, where later ones have 112."], "first_starts_that_became_something_else_on_PET-MAD": {"Rh(PF2)2(PF3)2* + 2 F*": 21, "Rh(PF2)3(PF3)* + 3 F*": 12, "Rh(PF2)(PF3)2* + PF3* + F*": 11, "Rh(PF2)2(PF)(PF3)* + 4 F*": 6, "others": 42}, "formation_energy_eV": {"reaction": "Rh(solid) + 12 HF(g) + 4 PH3(g) → Rh(PF3)4* + 12 H2(g)", "rev-vdW-DF2": -9.0, "r²SCAN+rVV10": -10.23, "optB88-vdW": -9.6, "RPBE": -5.01, "range": "5.22 eV, 62% of their mean size (1.23 eV without RPBE)", "signs": "agree"}, "in_rev-vdW-DF2": {"bonded": "Rh to 2 Al and 2 Rh; P to 1 Rh (×2); F to 1 Al (×2)", "bonds_to_the_slab_Å": {"Rh1–Rh(s)": [2.82, 2.82], "Rh1–Al(s)": [3.06, 3.07], "P7–Rh(s)": [2.45], "F8–Al(s)": [2.19], "P11–Rh(s)": [2.44], "F12–Al(s)": [2.2]}, "own_bonds_Å": {"Rh1–P3": 2.26, "F2–P3": 1.58, "P3–F4": 1.58, "P3–F5": 1.57, "Rh1–P7": 2.32, "F6–P7": 1.61, "P7–F8": 1.68, "P7–F9": 1.63, "Rh1–P11": 2.32, "F10–P11": 1.61, "P11–F12": 1.67, "P11–F13": 1.63, "Rh1–P15": 2.26, "F14–P15": 1.58, "P15–F16": 1.57, "P15–F17": 1.58}, "bader_charge_e": -0.89, "bader_charges_e": {"Rh1": -0.29, "F2": -0.8, "P3": 2.4, "F4": -0.8, "F5": -0.78, "F6": -0.81, "P7": 2.11, "F8": -0.85, "F9": -0.78, "F10": -0.81, "P11": 2.12, "F12": -0.85, "F13": -0.78, "F14": -0.8, "P15": 2.4, "F16": -0.78, "F17": -0.8}, "work_function_eV": {"clean": 5.02, "with_it": 5.38}, "d_band_centre_of_the_bonded_atoms_when_clean_eV": -1.62, "largest_move_of_a_slab_atom_Å": 0.2, "wavenumbers_cm-1": "22 34 42 46 48 51 53 68 69 80 87 92 96 110 115 155 164 176 177 177 193 201 206 207 234 258 270 281 319 328 345 352 357 412 416 468 478 484 494 582 598 677 686 721 725 788 814 821 823 827 855", "poses_and_their_eV_above_it_on_the_structures_mesh": [["Rh to 2 Al and 2 Rh; P to 1 Rh (×2); F to 1 Al (×2)", 0.0], ["Rh to 1 Al and 2 Rh; P to 1 Rh (×2); F to 1 Al; F to 1 Rh", 0.02]], "structure_Å": "Rh1 0.00 0.00 2.33; F2 -1.12 2.92 3.61; P3 -1.27 1.35 3.63; F4 -2.84 1.26 3.54; F5 -1.13 1.15 5.18; F6 3.30 1.47 2.39; P7 1.70 1.58 2.32; F8 1.50 3.24 2.14; F9 1.69 1.84 3.93; F10 -3.30 -1.47 2.39; P11 -1.69 -1.59 2.32; F12 -1.51 -3.24 2.15; F13 -1.69 -1.84 3.93; F14 2.84 -1.26 3.54; P15 1.26 -1.35 3.63; F16 1.13 -1.15 5.18; F17 1.12 -2.92 3.61; Al(s) -1.23 1.71 0.10; Al(s) 1.23 -1.72 0.10; Rh(s) 1.30 0.92 0.00; Rh(s) -1.29 -0.93 0.00; Al(s) 1.20 3.52 0.00; Al(s) -1.20 -3.53 -0.01"}, "run_times": ["a search for a fragment's poses with the learned potential PET-MAD (129 atoms): 1,298 s on 16 vCPUs (AMD EPYC).", "relaxations with a learned potential, and not DFT (129 atoms): 44 s on one shared H100.", "rev-vdW-DF2 relaxation of a slab, 3 runs (112 to 129 atoms): 67 to 985 s each on 16 vCPUs (AMD EPYC, Intel Xeon).", "rev-vdW-DF2 single point on a slab, with a search for lower electronic states, 4 runs (112 to 129 atoms): 44 to 496 s each on 16 vCPUs (AMD EPYC).", "r²SCAN+rVV10 single point on a slab, with a search for lower electronic states, 2 runs (112 to 129 atoms): 207 to 267 s each on 16 vCPUs (AMD EPYC).", "optB88-vdW single point on a slab, with a search for lower electronic states, 2 runs (112 to 129 atoms): 51 to 58 s each on 16 vCPUs (AMD EPYC).", "RPBE single point on a slab, with a search for lower electronic states, 2 runs (112 to 129 atoms): 45 to 77 s each on 16 vCPUs (AMD EPYC, Intel Xeon).", "rev-vdW-DF2 force constants of an adsorbate by finite differences in the DFT code, 3 runs (129 atoms): 902 to 1,382 s each on 16 vCPUs (AMD EPYC, Intel Xeon)."]}